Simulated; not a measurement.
{"property": "formation energy and charge levels of a defect in a 2D semiconductor or insulator", "host": "monolayer MoTe₂ (2H)", "formula": "MoTe2", "defect": "Ni on a site of Mo beside an adatom of H", "symbol": "Ni_Mo–H_ad", "series": ["Atoms on a site of Mo, beside an adatom of H, in monolayer MoTe₂, with what is put in changing", "Monolayers with Ni on the site of a cation beside H as an adatom, with the host changing"], "method": "Plane-wave PAW DFT in our DFT code, on a free-standing monolayer that repeats only in its plane, with no symmetry and no vibrations. r²SCAN+rVV10 made 114 rough relaxations in a cell of 36 sites at one k-point, from different sites, remade bonds, random moves and net spins, and from the lowest neutral shapes among 120 relaxations in a learned potential. The search had no starts from the learned potential PET-MAD. In 3,051 other cases its starts gave a neutral form over 0.1 eV (4% of a typical gap) below the other first starts' in 1.0%, and such a form of another defect in 2.4%. That test covered only neutral states. r²SCAN+rVV10 relaxed the lowest few at each charge in the main cell of 108 sites at Γ, and HSE06, which has no dispersion here, relaxed the lowest few of those, and each charge's shape at the next. r²SCAN+rVV10 also tried HSE06's lowest. rev-vdW-DF2 relaxed only r²SCAN+rVV10's lowest, or failing that HSE06's. Each of these three functionals has its own lattice, which is held. Forces were brought under 0.025 eV/Å. The charges from −2 to +2 were tried. The screened hybrid is a single point on HSE06's structure. It is r²SCAN with a share of exact exchange that follows the sheet's calculated screening, from 5% at short range to 100% at long range. Spin–orbit coupling is only in the values that name it, which are single points with any moment along the normal. Each listed charge's lowest state in the main cell was tested by our DFT code's search for lower electronic states. A charged cell is corrected to a lone defect by our own form of the dielectric-slab correction (after Komsa and others, Phys. Rev. X 4, 031044), with r²SCAN+rVV10's static polarisabilities and the far atoms' potentials.", "lab_check_and_known_error": "This kind missed its lab check for levels, sites and ionisation energies, and passed it for the type of doping. The levels were measured by tunnelling in Mo and W dichalcogenides on substrates, while these sheets are free, and are themselves uncertain by 0.1 to 0.35 eV. With spin–orbit shifts added, HSE06's one-electron levels missed 21 measured depths by 0.30 eV on average (14% of the gap, against a mark of 10%), mostly by being shallower, and ordered 87% of clearly different pairs rightly. Its charge transition levels missed 12 by 0.29 eV (15%), the screened hybrid's by 0.27 (14%), and both ordered only 55% rightly. HSE06 had the measured type of doping in 24 of 26 cases, and the site, shape or spin in 10 of 14, some of them measured on thicker crystals, and two hosts' ionisation energies missed by 3% on average. Before doubtful measurements were set aside those were 25 of 29, 10 of 15 and, for three hosts, 6%. No formation energy was checked against a measurement. In r²SCAN+rVV10, and mostly in Mo and W dichalcogenides, a cell about twice as large moved formation energies and levels by 0.02 eV on average (under 1% of the mean energy or gap), though a shallow carrier's can move by 0.2. In that functional VASP repeated 49 formation energies to 0.02 eV on average (0.7% of their mean size), and 99 levels to under 0.01 eV (0.3% of the gap). In 59 cases from across this kind, a search with three times the starts found an HSE06 state that was over 0.1 eV lower (4% of a typical gap) at 10 of 195 charges, by up to 0.85 eV, though at none in a Mo or W dichalcogenide.", "definitions": "A defect counts as named while its guests stay near their sites and no other atom leaves its own by most of a bond. Other defects of the same atoms, such as swaps, weren't searched in full. Charge transition levels are thermodynamic, between the lowest shapes and spins found at each charge, and include the weakly screened energy of charging a sheet in vacuum. Of the band gaps, only the screened hybrid's and G₀W₀'s have that energy too, so a level just beyond another method's edge (a negative depth) can be inside a free sheet's gap. The screened hybrid's depths can be a few tenths of an eV too large, as its gap is mostly wider than G₀W₀'s and lacks spin–orbit coupling. A substrate or a dielectric would narrow the gap, and make donors and acceptors shallower. A carrier spreads over the cell if its mean weight on the outer half of the atoms is over 60% of that on all. A charge that is only such a carrier isn't counted, and a method that doesn't hold a charge has no value for its levels. A defect that is positive at mid-gap acts as a donor, and one that is negative as an acceptor, while a neutral one may still be a deep trap. There two charges are given where a level lies within 0.1 eV, and a neutral defect's spread carrier counts as given up. The screening length is 2π times the in-plane polarisability. One-electron levels are Kohn–Sham eigenvalues above that method's valence band, aligned by the far atoms with no charge correction. They're among the ten bands on either side of the last filled one, less those that spread over the cell. Without spin or spin–orbit coupling each holds two electrons. HSE06's solid reservoirs have r²SCAN+rVV10's cells, which are scaled to its own minimum unless they hold layers, chains or molecules. In a limit that is rich in one of the host's elements, the monolayer sets the other's, and no further compound is considered. A method in which the monolayer is unstable against its elements has no such limits. Heights count from the bent sheet, and nearest atoms are in Å from the defect's middle, with z along the normal. Moments are Hirshfeld's. A small v is a vacancy.", "notes": ["The functionals differ over magnetic metals, and HSE06 suits them least, so formation energies from metallic Ni are less sure, though the levels don't rest on that. In HSE06, r²SCAN+rVV10 and rev-vdW-DF2 that metal has 0.9, 0.7 and 0.6 μB, and a cohesion of 3.4, 4.8 and 4.9 eV an atom.", "Ni_Mo–H_ad(+1) has another spin within 0.05 eV in HSE06, so its spin is undecided.", "Ni_Mo–H_ad(+1) has opposed moments in HSE06, which favours them, so it may be a broken-symmetry stand-in for the true spin state. Its largest moment is 0.7 μB there, and 0.6 in r²SCAN+rVV10.", "Ni_Mo–H_ad(0) has another spin within 0.05 eV in HSE06, so its spin is undecided.", "Ni_Mo–H_ad(0) has opposed moments in HSE06, which favours them, so it may be a broken-symmetry stand-in for the true spin state. Its largest moment is 0.8 μB there, and 0.6 in r²SCAN+rVV10.", "Ni_Mo–H_ad(-1) has another spin within 0.05 eV in HSE06, so its spin is undecided.", "Ni_Mo–H_ad(-1) has opposed moments in HSE06, which favours them, so it may be a broken-symmetry stand-in for the true spin state. Its largest moment is 0.8 μB there, and 0.0 in r²SCAN+rVV10, where a search found a state only 6 meV lower, probably with moments.", "Ni_Mo–H_ad(-2) has opposed moments in HSE06, which favours them, so it may be a broken-symmetry stand-in for the true spin state. Its largest moment is 0.8 μB there, and 0.7 in r²SCAN+rVV10.", "In r²SCAN+rVV10 the level to the charge +2 lies well inside the valence band, and isn't listed."], "host_values": {"lattice_constants_Å": {"HSE06": [3.512], "r²SCAN+rVV10": [3.54], "rev-vdW-DF2": [3.538]}, "bonds_in_HSE06_Å": {"Mo–Te": [2.7]}, "band_gap_eV": {"HSE06": 1.57, "screened hybrid": 1.9, "r²SCAN+rVV10": 1.17, "rev-vdW-DF2": 1.11, "r²SCAN+rVV10 with spin–orbit coupling": 1.04, "G₀W₀ from r²SCAN, on HSE06's structure": 1.67}, "valence_band_from_the_vacuum_eV": {"HSE06": -5.22, "screened hybrid": -5.4, "r²SCAN+rVV10": -5.08, "rev-vdW-DF2": -5.08, "r²SCAN+rVV10 with spin–orbit coupling": -4.95}, "static_screening_length_in_r²SCAN+rVV10_Å": 67.6, "carriers_trapped_by_the_perfect_sheet": {"about": "In the same cells and methods, the sheet with no defect was searched for a pair of holes or of electrons that traps itself, from joined atoms and broken bonds, and in HSE06 for a single carrier, from a few distortions. A positive depth means that they are lower trapped than in the band, and a negative one that the state is metastable. No barrier to trapping was calculated, and none of this was checked against a measurement.", "states": [{"carriers": "an electron", "structure_in_HSE06": "No bond is made or broken. The largest moment is 0.78 μB, on Mo.", "transition": "(0/-1)", "below_the_conduction_band_eV": {"HSE06": -0.06, "screened hybrid": 0.02}}, {"carriers": "two electrons", "structure_in_HSE06": "No bond is made or broken. The largest moment is 0.80 μB, on Mo.", "transition": "(0/-2)", "below_the_conduction_band_eV": {"HSE06": -0.33, "screened hybrid": -0.24}}]}, "formation_energy_eV_per_formula_unit": {"HSE06": -1.0, "r²SCAN+rVV10": -0.66, "rev-vdW-DF2": -0.53}}, "formation_energy_when_neutral_eV": {"from fcc Ni, H₂ gas and bcc Mo": {"HSE06": 2.3, "r²SCAN+rVV10": 2.28, "rev-vdW-DF2": 2.22}, "on the two limits": "They are lower bounds, since a guest's own compounds with the host's elements may form first, which can raise them by several eV.", "Mo-rich, with Ni from fcc Ni and H from H₂ gas": {"HSE06": 2.3, "r²SCAN+rVV10": 2.28, "rev-vdW-DF2": 2.22}, "Te-rich, with Ni from fcc Ni and H from H₂ gas": {"HSE06": 1.3, "r²SCAN+rVV10": 1.62, "rev-vdW-DF2": 1.69}}, "energy_to_part_it_into_its_two_neutral_defects_eV": {"HSE06": 1.62, "r²SCAN+rVV10": 1.57, "rev-vdW-DF2": 1.54}, "charge_with_the_Fermi_level_at_mid_gap": {"HSE06": "0 or -1", "screened hybrid": "0", "r²SCAN+rVV10": "0", "rev-vdW-DF2": "0"}, "charges_stable_within_the_gap": {"HSE06": [1, 0, -1], "screened hybrid": [1, 0, -1]}, "charge_transition_levels": [{"transition": "(+1/0)", "from_the_vacuum_eV": {"HSE06": -4.93, "screened hybrid": -4.86, "r²SCAN+rVV10": -4.91, "rev-vdW-DF2": -5.02, "r²SCAN+rVV10 with spin–orbit coupling": -4.89}, "above_the_valence_band_eV": {"HSE06": 0.29, "screened hybrid": 0.53, "r²SCAN+rVV10": 0.16, "rev-vdW-DF2": 0.06, "r²SCAN+rVV10 with spin–orbit coupling": 0.06}, "below_the_conduction_band_eV": {"HSE06": 1.28, "screened hybrid": 1.37, "r²SCAN+rVV10": 1.01, "rev-vdW-DF2": 1.05, "r²SCAN+rVV10 with spin–orbit coupling": 0.98}}, {"transition": "(0/-1)", "from_the_vacuum_eV": {"HSE06": -4.38, "screened hybrid": -4.31, "r²SCAN+rVV10": -4.34, "rev-vdW-DF2": -4.42, "r²SCAN+rVV10 with spin–orbit coupling": -4.32}, "above_the_valence_band_eV": {"HSE06": 0.83, "screened hybrid": 1.08, "r²SCAN+rVV10": 0.73, "rev-vdW-DF2": 0.66, "r²SCAN+rVV10 with spin–orbit coupling": 0.63}, "below_the_conduction_band_eV": {"HSE06": 0.74, "screened hybrid": 0.82, "r²SCAN+rVV10": 0.44, "rev-vdW-DF2": 0.45, "r²SCAN+rVV10 with spin–orbit coupling": 0.41}}, {"transition": "(-1/-2)", "from_the_vacuum_eV": {"HSE06": -3.53, "screened hybrid": -3.47, "r²SCAN+rVV10": -3.53, "rev-vdW-DF2": -3.44, "r²SCAN+rVV10 with spin–orbit coupling": -3.51}, "above_the_valence_band_eV": {"HSE06": 1.69, "screened hybrid": 1.92, "r²SCAN+rVV10": 1.55, "rev-vdW-DF2": 1.64, "r²SCAN+rVV10 with spin–orbit coupling": 1.43}, "below_the_conduction_band_eV": {"HSE06": -0.12, "screened hybrid": -0.02, "r²SCAN+rVV10": -0.37, "rev-vdW-DF2": -0.53, "r²SCAN+rVV10 with spin–orbit coupling": -0.4}, "notes_on_the_results": {"caution": ["In HSE06 and the screened hybrid the perfect sheet's own level for trapped electrons is deeper than this one or within 0.2 eV of it, so in this step the defect holds them little better, if at all."]}}], "agreement_of_the_methods": "HSE06, r²SCAN+rVV10 and rev-vdW-DF2 agree on the sign of the formation energy from the elements, and span 0.08 eV, or 3% of the largest. HSE06, screened hybrid, r²SCAN+rVV10 and rev-vdW-DF2 agree on its charge at mid-gap, though a level lies close to there. From the vacuum, the 4 functionals' (+1/0) levels span 0.16 eV, or 10% of HSE06's gap. From the vacuum, the 4 functionals' (0/-1) levels span 0.11 eV, or 7% of HSE06's gap. From the vacuum, the 4 functionals' (-1/-2) levels span 0.09 eV, or 6% of HSE06's gap.", "states": [{"charge": 1, "method": "HSE06", "net_spin_μB": 0, "structure": "One Ni lies 0.21 Å along the normal and 0.66 Å sideways from a site of Mo, with 5 Te at 2.49 (×2), 2.51 (×2) and 2.66 Å and 2 Mo at 3.05 Å. From it, that site's other neighbours are 1 Te at 3.56 Å. One H lies 1.36 Å beyond the sheet's outer plane of atoms, leaning from its nearest atom, with 1 Te at 1.69 Å. The Ni and the H are 5.23 Å apart.", "largest_moments_μB": ["Mo -0.70", "Mo 0.70", "Mo 0.32", "Mo -0.32", "Mo 0.14", "Mo -0.14", "Mo -0.12"], "Bader_charges_e": ["Ni -0.01", "H -0.23"], "one_electron_levels_in_the_gap_eV": {"HSE06": ["0.92: up, empty, 68% on Mo, 28% on Te", "1.00: up, empty, 52% on Mo, 36% on Te, 11% on Ni", "1.46: up, empty, 69% on Mo, 26% on Te, 5% on Ni", "0.92: down, empty, 68% on Mo, 28% on Te", "1.00: down, empty, 52% on Mo, 36% on Te, 11% on Ni", "1.46: down, empty, 69% on Mo, 26% on Te, 5% on Ni"], "r²SCAN+rVV10 with spin–orbit coupling": ["0.42 (×2): empty", "0.57 (×2): empty", "0.95 (×2): empty", "1.03 (×2): empty"]}, "charge_correction_eV": 0.66, "nearest_atoms": ["Ni 1.70 0.98 -0.20", "H -1.70 -0.98 3.25", "Te -0.73 -0.42 1.99", "Te -0.40 -0.23 -1.29", "Te 1.11 2.78 -1.81", "Te 2.97 -0.43 -1.80", "Te 1.13 2.63 1.61", "Te 2.84 -0.34 1.60", "Te -2.44 -3.49 1.93", "Te -4.24 -0.37 1.93", "Mo 2.92 3.77 -0.08", "Mo 4.73 0.64 -0.08", "Mo -0.67 -2.52 0.18", "Mo -2.51 0.67 0.18", "Mo -0.72 3.79 -0.01", "Mo 2.93 -2.52 -0.01", "Te 4.67 2.69 -1.86", "Te 4.64 2.68 1.71", "Te 1.19 -3.45 1.87", "Te -2.39 2.76 1.87"], "next_states_found": [{"higher_by_eV": {"HSE06": 0.0}, "net_spin_μB": 2, "structure": "One Ni lies 0.21 Å along the normal and 0.66 Å sideways from a site of Mo, with 5 Te at 2.48 (×2), 2.51 (×2) and 2.65 Å and 2 Mo at 3.05 Å. From it, that site's other neighbours are 1 Te at 3.55 Å. One H lies 1.35 Å beyond the sheet's outer plane of atoms, leaning from its nearest atom, with 1 Te at 1.69 Å. The Ni and the H are 5.23 Å apart."}]}, {"charge": 0, "method": "HSE06", "net_spin_μB": 1, "structure": "One Ni lies 0.22 Å along the normal and 0.68 Å sideways from a site of Mo, with 5 Te at 2.49 (×2), 2.50 (×2) and 2.66 Å and 2 Mo at 3.02 and 3.06 Å. From it, that site's other neighbours are 1 Te at 3.57 Å. One H lies 1.36 Å beyond the sheet's outer plane of atoms, leaning from its nearest atom, with 1 Te at 1.69 Å. The Ni and the H are 5.24 Å apart.", "largest_moments_μB": ["Mo -0.79", "Mo 0.72", "Mo 0.72", "Mo 0.31", "Mo -0.15", "Mo 0.14", "Mo 0.13"], "Bader_charges_e": ["Ni -0.01", "H -0.25"], "one_electron_levels_in_the_gap_eV": {"HSE06": ["0.21: up, filled, 64% on Mo, 33% on Te", "1.07: up, empty, 54% on Mo, 35% on Te, 10% on Ni", "1.47: up, empty, 70% on Mo, 26% on Te", "0.14: down, filled, 67% on Mo, 30% on Te", "0.97: down, empty, 68% on Mo, 28% on Te", "1.21: down, empty, 48% on Mo, 39% on Te, 13% on Ni"], "r²SCAN+rVV10 with spin–orbit coupling": ["0.16: filled", "0.20: filled", "0.47: empty", "0.63: empty", "0.75: empty", "0.99: empty"]}, "nearest_atoms": ["Ni 1.71 0.97 -0.21", "H -1.71 -0.97 3.25", "Te -0.75 -0.39 1.98", "Te -0.42 -0.20 -1.28", "Te 2.96 -0.43 -1.83", "Te 1.07 2.79 -1.79", "Te 2.84 -0.33 1.60", "Te 1.10 2.62 1.58", "Te -2.47 -3.48 1.92", "Te -4.29 -0.38 1.93", "Mo 4.71 0.63 -0.09", "Mo 2.89 3.80 -0.08", "Mo -0.70 -2.49 0.17", "Mo -2.57 0.65 0.18", "Mo 2.91 -2.50 -0.01", "Mo -0.73 3.87 0.00", "Te 4.63 2.70 -1.86", "Te 4.61 2.68 1.70", "Te 1.17 -3.43 1.86", "Te -2.41 2.76 1.85"], "next_states_found": [{"higher_by_eV": {"HSE06": 0.03}, "net_spin_μB": 3, "structure": "One Ni lies 0.21 Å along the normal and 0.67 Å sideways from a site of Mo, with 5 Te at 2.49 (×2), 2.50 (×2) and 2.69 Å and 2 Mo at 3.02 and 3.07 Å. From it, that site's other neighbours are 1 Te at 3.59 Å. One H lies 1.39 Å beyond the sheet's outer plane of atoms, leaning from its nearest atom, with 1 Te at 1.69 Å. The Ni and the H are 5.25 Å apart."}, {"higher_by_eV": {"HSE06": 0.05}, "net_spin_μB": 1, "structure": "One Ni lies 0.21 Å along the normal and 0.66 Å sideways from a site of Mo, with 5 Te at 2.49 (×2), 2.50 (×2) and 2.67 Å and 2 Mo at 3.03 and 3.06 Å. From it, that site's other neighbours are 1 Te at 3.58 Å. One H lies 1.39 Å beyond the sheet's outer plane of atoms, leaning from its nearest atom, with 1 Te at 1.69 Å. The sheet bends by 0.1 Å across the cell. The Ni and the H are 5.24 Å apart. Its moments are opposed (a broken-symmetry state), so this isn't a true gap between multiplets."}]}, {"charge": -1, "method": "HSE06", "net_spin_μB": 0, "structure": "One Ni lies 0.22 Å along the normal and 0.70 Å sideways from a site of Mo, with 5 Te at 2.48 (×2), 2.50 (×2) and 2.65 Å and 2 Mo at 3.04 Å. From it, that site's other neighbours are 1 Te at 3.57 Å. One H lies 1.37 Å beyond the sheet's outer plane of atoms, leaning from its nearest atom, with 1 Te at 1.69 Å. The Ni and the H are 5.23 Å apart.", "largest_moments_μB": ["Mo 0.82", "Mo -0.81", "Mo -0.75", "Mo 0.74", "Mo 0.11", "Mo -0.11", "Mo 0.11"], "Bader_charges_e": ["Ni -0.00", "H -0.26"], "one_electron_levels_in_the_gap_eV": {"HSE06": ["0.16: up, filled, 67% on Mo, 30% on Te", "0.25: up, filled, 63% on Mo, 33% on Te", "1.27: up, empty, 50% on Mo, 37% on Te, 12% on Ni", "0.17: down, filled, 67% on Mo, 30% on Te", "0.25: down, filled, 63% on Mo, 33% on Te", "1.27: down, empty, 50% on Mo, 37% on Te, 12% on Ni"], "r²SCAN+rVV10 with spin–orbit coupling": ["0.23 (×2): filled", "0.29 (×2): filled", "0.84 (×2): empty"]}, "charge_correction_eV": 0.63, "nearest_atoms": ["Ni 1.70 0.98 -0.21", "H -1.70 -0.98 3.25", "Te -0.75 -0.43 1.97", "Te -0.40 -0.23 -1.28", "Te 1.06 2.78 -1.81", "Te 2.94 -0.47 -1.81", "Te 1.09 2.61 1.57", "Te 2.81 -0.37 1.58", "Te -4.30 -0.41 1.94", "Te -2.50 -3.52 1.94", "Mo 4.71 0.60 -0.09", "Mo 2.87 3.78 -0.09", "Mo -2.58 0.60 0.17", "Mo -0.77 -2.53 0.17", "Mo 2.98 -2.56 -0.01", "Mo -0.73 3.85 -0.01", "Te 4.62 2.66 -1.85", "Te 4.59 2.65 1.69", "Te -2.41 2.72 1.84", "Te 1.15 -3.45 1.84"], "next_states_found": [{"higher_by_eV": {"HSE06": 0.02}, "net_spin_μB": 2, "structure": "One Ni lies 0.21 Å along the normal and 0.70 Å sideways from a site of Mo, with 5 Te at 2.49 (×3), 2.50 and 2.68 Å and 2 Mo at 3.04 Å. From it, that site's other neighbours are 1 Te at 3.60 Å. One H lies 1.39 Å beyond the sheet's outer plane of atoms, leaning from its nearest atom, with 1 Te at 1.69 Å. The sheet bends by 0.1 Å across the cell. The Ni and the H are 5.26 Å apart. Its moments are opposed (a broken-symmetry state), so this isn't a true gap between multiplets."}, {"higher_by_eV": {"HSE06": 0.11}, "net_spin_μB": 4, "structure": "One Ni lies 0.21 Å along the normal and 0.70 Å sideways from a site of Mo, with 5 Te at 2.50 (×4) and 2.70 Å and 2 Mo at 3.04 Å. From it, that site's other neighbours are 1 Te at 3.63 Å. One H lies 1.41 Å beyond the sheet's outer plane of atoms, leaning from its nearest atom, with 1 Te at 1.69 Å. The sheet bends by 0.1 Å across the cell. The Ni and the H are 5.30 Å apart."}]}, {"charge": -2, "method": "HSE06", "net_spin_μB": 1, "structure": "One Ni lies 0.21 Å along the normal and 0.75 Å sideways from a site of Mo, with 5 Te at 2.49 (×4) and 2.74 Å and 2 Mo at 3.04 Å. From it, that site's other neighbours are 1 Te at 3.61 Å. One H lies 1.38 Å beyond the sheet's outer plane of atoms, leaning from its nearest atom, with 1 Te at 1.70 Å. The Ni and the H are 5.27 Å apart.", "largest_moments_μB": ["Mo 0.78", "Mo 0.78", "Mo -0.68", "Mo -0.68", "Ni 0.42", "Mo 0.17", "Mo 0.16"], "Bader_charges_e": ["Ni +0.05", "H -0.28"], "one_electron_levels_in_the_gap_eV": {"HSE06": ["0.23: up, filled, 63% on Mo, 34% on Te", "0.37: up, filled, 63% on Mo, 34% on Te", "0.65: up, filled, 56% on Mo, 34% on Te, 9% on Ni", "0.17: down, filled, 71% on Mo, 29% on Te", "0.36: down, filled, 64% on Mo, 30% on Te, 6% on Ni", "1.53: down, empty, 57% on Mo, 33% on Te, 10% on Ni"], "r²SCAN+rVV10 with spin–orbit coupling": ["0.24 (×2): filled", "0.33 (×2): filled", "0.57: filled", "1.00: empty"]}, "charge_correction_eV": 2.57, "nearest_atoms": ["Ni 1.72 0.99 -0.21", "H -1.72 -0.99 3.26", "Te -0.79 -0.45 1.94", "Te -0.48 -0.27 -1.26", "Te 2.94 -0.45 -1.82", "Te 1.07 2.77 -1.82", "Te 1.09 2.61 1.57", "Te 2.80 -0.36 1.58", "Te -2.56 -3.53 1.94", "Te -4.34 -0.45 1.94", "Mo 4.73 0.61 -0.09", "Mo 2.90 3.79 -0.09", "Mo -0.86 -2.54 0.17", "Mo -2.63 0.53 0.17", "Mo -0.72 3.86 -0.02", "Mo 2.98 -2.55 -0.02", "Te 4.62 2.67 -1.85", "Te 4.59 2.65 1.70", "Te 1.12 -3.42 1.81", "Te -2.41 2.68 1.81"], "next_states_found": [{"higher_by_eV": {"HSE06": 0.14}, "net_spin_μB": 3, "structure": "One Ni lies 0.20 Å along the normal and 0.73 Å sideways from a site of Mo, with 5 Te at 2.48 (×4) and 2.75 Å and 2 Mo at 3.04 Å. From it, that site's other neighbours are 1 Te at 3.65 Å. One H lies 1.40 Å beyond the sheet's outer plane of atoms, leaning from its nearest atom, with 1 Te at 1.70 Å. The sheet bends by 0.1 Å across the cell. The Ni and the H are 5.31 Å apart."}, {"higher_by_eV": {"HSE06": 0.38}, "net_spin_μB": 5, "structure": "One Ni lies 0.22 Å along the normal and 0.70 Å sideways from a site of Mo, with 5 Te at 2.57 (×2), 2.61 (×2) and 2.67 Å and 2 Mo at 3.00 Å. From it, that site's other neighbours are 1 Te at 3.59 Å. One H lies 1.39 Å beyond the sheet's outer plane of atoms, leaning from its nearest atom, with 1 Te at 1.70 Å. The sheet bends by 0.1 Å across the cell. The Ni and the H are 5.26 Å apart."}]}], "lowest_neutral_shapes_of_the_search": [{"method": "r²SCAN+rVV10, roughly, in the small cell", "above_the_lowest_eV": 0.0, "net_spin_μB": 3, "structure": "One Ni lies 0.22 Å along the normal and 0.68 Å sideways from a site of Mo, with 5 Te at 2.50 (×2), 2.52 (×2) and 2.72 Å and 2 Mo at 3.06 Å. From it, that site's other neighbours are 1 Te at 3.58 Å. One H lies 1.39 Å beyond the sheet's outer plane of atoms, leaning from its nearest atom, with 1 Te at 1.70 Å. The Ni and the H are 5.25 Å apart."}, {"method": "r²SCAN+rVV10, roughly, in the small cell", "above_the_lowest_eV": 0.24, "net_spin_μB": 1, "structure": "One Ni lies 0.22 Å along the normal and 0.71 Å sideways from a site of Mo, with 5 Te at 2.49 (×2), 2.52 (×2) and 2.66 Å and 2 Mo at 3.01 and 3.10 Å. From it, that site's other neighbours are 1 Te at 3.96 Å. One H lies 1.80 Å along the normal and 0.81 Å sideways from a site of Mo, with 1 Te at 1.68 Å. The Ni and the H are 2.57 Å apart."}, {"method": "r²SCAN+rVV10, roughly, in the small cell", "above_the_lowest_eV": 0.45, "net_spin_μB": 3, "structure": "One Ni lies 0.31 Å along the normal and 0.80 Å sideways from a site of Mo, with 5 Te at 2.51 (×4) and 2.61 Å and 2 Mo at 2.98 Å. From it, that site's other neighbours are 1 Te at 3.90 Å. One H lies 1.03 Å beyond the sheet's outer plane of atoms, in line with a site of Te along the normal, with 1 Te at 1.71 Å. Of the host's atoms, these have drawn together: Te–Te from 3.59 to 3.14 Å. The Ni and the H are 3.60 Å apart."}], "run_times": ["r²SCAN+rVV10 single point in our DFT code (36 atoms): 14 s on 4 vCPUs (AMD EPYC).", "r²SCAN+rVV10 rough relaxations of the search, up to eight in turn, in our DFT code, 19 runs (37 atoms): 147 to 2,605 s each on 4 vCPUs (AMD EPYC 9755).", "relaxations with a learned potential, and not DFT (37 atoms): 3 s on one shared H100.", "r²SCAN+rVV10 single point in our DFT code, 6 runs (108 to 109 atoms): 46 to 417 s each on 16 vCPUs (AMD EPYC, AMD EPYC 9755).", "r²SCAN+rVV10 relaxation in our DFT code, 25 runs (109 atoms): 202 to 765 s each on 16 vCPUs (AMD EPYC 9755, Intel Xeon 6975P-C).", "HSE06 single point in our DFT code (108 atoms): 408 s on 16 vCPUs (AMD EPYC).", "HSE06 relaxation in our DFT code, 18 runs (109 atoms): 18 to 69 s each on one H100.", "HSE06 search for a lower electronic state in our DFT code, 4 runs (109 atoms): 110 to 286 s each on one H100.", "r²SCAN+rVV10 search for a lower electronic state in our DFT code, 3 runs (109 atoms): 1,813 to 3,168 s each on 16 vCPUs (AMD EPYC 9755, Intel Xeon 6975P-C).", "r²SCAN+rVV10 search for a lower electronic state in our DFT code, in which at least one calculation stopped for want of memory, 2 runs (109 atoms): 686 to 3,143 s each on 16 vCPUs (AMD EPYC 9755).", "r²SCAN+rVV10 search for a lower electronic state in our DFT code, 2 runs (109 atoms): 66 to 91 s each on one H100.", "screened hybrid single point in our DFT code (108 atoms): 43 s on one H200.", "screened hybrid single point with a search for a lower electronic state in our DFT code, 4 runs (109 atoms): 191 to 225 s each on one H100.", "rev-vdW-DF2 single point in our DFT code (108 atoms): 52 s on 16 vCPUs (AMD EPYC).", "rev-vdW-DF2 relaxation with a search for a lower electronic state in our DFT code, 4 runs (109 atoms): 259 to 995 s each on 16 vCPUs (AMD EPYC 9755).", "r²SCAN+rVV10 spin–orbit single point in our DFT code (108 atoms): 17 s on one H100.", "r²SCAN+rVV10 spin–orbit single point with a search for a lower electronic state in our DFT code, 4 runs (109 atoms): 31 to 105 s each on one H100."]}